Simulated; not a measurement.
{"title": "Cl* + H* → HCl(g), with both atoms from the first of two neighbouring top atoms that aren't dimerised (GeH–Cl and GeH–H) on otherwise H-covered Ge(001)-2×1", "sort": "recombinative desorption", "process": "epitaxy on Ge from the vapour, or its doping, pretreatment or contamination", "equation": "Cl* + H* → HCl(g)", "surface": "H-covered Ge(001)-2×1: rows of dimers, of which one in eight is opened into two units like those of the dihydride. Each dangling bond bears H, except at the reacting site. The site is two neighbouring top atoms that aren't dimerised (Ge and Ge), of which the first bears Cl and the second H. Each also has an outer H. In this step both atoms leave the first. A later move of H from the second, which would give a monohydride dimer, wasn't sought. In the equation, * marks a group on the surface.", "series": [{"series": "recombinative desorption, as the site changes (reaction: Cl* + H* → HCl(g); crystal: Ge; face: (001)-2×1; cover of the other sites: H)", "what_changes": "the site", "here": "with both atoms from the first of two neighbouring top atoms that aren't dimerised (GeH–Cl and GeH–H)"}, {"series": "recombinative desorption, as the crystal changes (reaction: Cl* + H* → HCl(g); face: (001)-2×1; cover of the other sites: H; site: two neighbouring top atoms that aren't dimerised, of which only the first reacts)", "what_changes": "the crystal", "here": "Ge, with both atoms from the first of two neighbouring top atoms that aren't dimerised (GeH–Cl and GeH–H)"}, {"series": "recombinative desorption, as the reaction changes (crystal: Ge; face: (001)-2×1; cover of the other sites: H; site: two neighbouring top atoms that aren't dimerised, of which only the first reacts)", "what_changes": "the reaction", "here": "Cl* + H* → HCl(g), with both atoms from the first of two neighbouring top atoms that aren't dimerised (GeH–Cl and GeH–H)"}, {"series": "recombinative desorption, as the site's atoms change (reaction: Cl* + H* → HCl(g); crystal: Ge; face: (001)-2×1; cover of the other sites: H; site: two neighbouring top atoms that aren't dimerised, of which only the first reacts)", "what_changes": "the site's atoms", "here": "with both atoms from the first of two neighbouring top atoms that aren't dimerised (GeH–Cl and GeH–H)"}, {"series": "recombinative desorption, as the strain changes (reaction: Cl* + H* → HCl(g); crystal: Ge; face: (001)-2×1; cover of the other sites: H; with both atoms from the first of two neighbouring top atoms that aren't dimerised (GeH–Cl and GeH–H))", "what_changes": "the strain", "here": "none"}, {"series": "recombinative desorption, as the top layers change (reaction: Cl* + H* → HCl(g); crystal: Ge; face: (001)-2×1; cover of the other sites: H; site: two neighbouring top atoms that aren't dimerised, of which only the first reacts)", "what_changes": "the top layers", "here": "the crystal's own, with both atoms from the first of two neighbouring top atoms that aren't dimerised (GeH–Cl and GeH–H)"}], "method": {"slab": "The slab has 7 atomic layers, and was built at the bulk's r²SCAN+rVV10 lattice constants. Its lowest two layers are held, as is the underside's ending of H. The top's reconstruction and cover were chosen, and weren't tested against others. For this record DFT relaxed all but the 64 held atoms of the slab's 162 (Ge₁₁₂H₄₉Cl), in a periodic cell of 16.00 by 16.00 Å at 90° (2.56 nm²) that is 25 Å high.", "dft": "Plane-wave PAW DFT in our DFT code, with a cutoff of 510 eV (around which the plane waves fade out), the single k-point (0.25, 0.25), Gaussian smearing of 0.02 eV and a dipole correction. Each gas is one molecule in a box, at the same cutoff. Structures were converged on r²SCAN+rVV10's own forces, to 0.03 eV/Å unless a doubt says otherwise, by our optimiser, in which a learned potential only chooses the next point. Each energy is then a single point with a search for lower electronic states, magnetic ones included. The values in HSE06-D3(BJ), rev-vdW-DF2, RPBE and ωB97M-V are such single points on r²SCAN+rVV10's structures, and not those methods' own minima or saddles. RPBE has no dispersion term, so can put a state that dispersion binds, as it does a large adsorbed molecule, far too high.", "search": "Paths were searched with the potential PET-MAD (PET-MAD-S 1.6, learned from r²SCAN without spin), with D3(BJ) added. From 1 choice of reacting atoms it relaxed 95 poses with the bonds half made, tried to climb from 1 of them to saddles, and drove the bonds from 10 other starts, and found 10 paths, repeats included. One of the lowest paths was then tried in DFT. Each saddle has a negative curvature in DFT, and was followed down on both sides. A lower path, or another reaction altogether, may exist.", "clusters": "A value “on a cluster” is the slab's in ωB97M-V, plus the named method's less ωB97M-V's on H11ClGe4, which is cut from each structure around the reacting atoms, with H on its 8 cut bonds. A gas is its own cluster. Those runs are our DFT code's, all-electron and scalar-relativistic, with the functionals in x2c-TZVPPall with added diffuse functions, and with no counterpoise correction. CCSD(T) is on restricted Hartree–Fock orbitals, with a frozen core and frozen natural orbitals, in x2c-TZVPPall, and MP2 adds the step to x2c-QZVPPall with diffuse functions, without extrapolating. Whatever the cluster leaves out, such as most of a molecule's binding by dispersion, stays the hybrid's. As a test of the cut, the change from r²SCAN+rVV10 to ωB97M-V in the barrier differs by 0.07 eV between cluster and slab, or 4% of that value.", "zero_point_terms": "They are harmonic, from the vibrations of 6 atoms at and around the reacting bonds, with all the others held. Each is for r²SCAN+rVV10's own states, and needn't suit a method whose value is between others.", "warnings": "The optimiser's points go through the program's interface for dynamics, which can warn of a trajectory's energy whenever the search jumps to an unrelated structure. A real change of electronic state at a given structure shows against its single point, and is then listed as a doubt."}, "known_errors": ["This sort of step missed our check against measurements. Against 6 measured barriers to the desorption of H₂ from Si, Ge and diamond, and of HCl and HBr from Ge, with zero-point terms added and the lowest of our mechanisms for each, r²SCAN+rVV10 was off by 0.33 eV on average (15% of their mean size), and too high in 4. On the same structures the error was 0.34 eV (15%) in HSE06-D3(BJ), 0.43 eV (19%) in rev-vdW-DF2, 0.49 eV (21%) in RPBE. Of 8 differences over 0.3 eV between those cases, r²SCAN+rVV10 had the right sign in 8, and was off by 0.63 eV (39%) on average. Most of the references rest on desorption peaks with an assumed prefactor, and are uncertain by about 15%. The largest misses, on diamond, are each for one mechanism. ", "In 94 random steps of this kind, a second search with two to four times the tries found a path more than 0.1 eV lower, or one with no barrier, in 6, where barriers averaged 1.0 eV. Six slower ones hadn't ended, and neither search can find a mechanism that wasn't among its routes.", "On our structures, mostly of non-metals, VASP's single points repeated 133 of r²SCAN+rVV10's barriers to 0.008 eV on average (1% of their mean size), and 159 reaction energies to 0.012 eV (1%). A finer k-mesh moved such values by under 0.01 eV on average (under 1%), and by 0.17 eV at most.", "Energies are electronic ones, extrapolated to no smearing, with no zero-point, thermal or entropy terms and no spin–orbit coupling. They hold for this slab and coverage, and the slab's size wasn't varied for this case."], "reacting_bonds": {"site_and_mechanism": "both atoms leave one Ge atom", "bonds_to_form": ["H145–Cl162"], "bonds_to_break": ["Ge11–H145"], "bonds_free_to_break_or_stay": ["Ge11–Cl162"]}, "outcome": "One saddle was found on the path.", "values": [{"quantity": "barrier", "definition": "The energy of the saddle less that of the surface before the step.", "eV": {"r²SCAN+rVV10": 1.91, "CCSD(T) on a cluster": 2.18, "HSE06-D3(BJ)": 2.0, "rev-vdW-DF2": 1.66, "RPBE": 1.62, "ωB97M-V": 2.22}, "agreement": "The slab's 4 methods with dispersion span 0.56 eV, or 29% of r²SCAN+rVV10's value.", "zero_point_term_to_add_eV": {"r²SCAN+rVV10": -0.1}}, {"quantity": "reverse barrier", "definition": "The energy of the saddle less that of the path's end.", "eV": {"r²SCAN+rVV10": 0.62, "CCSD(T) on a cluster": 0.7, "HSE06-D3(BJ)": 0.74, "rev-vdW-DF2": 0.66, "RPBE": 0.81, "ωB97M-V": 0.74}, "agreement": "The slab's 4 methods with dispersion span 0.12 eV, or 19% of r²SCAN+rVV10's value.", "zero_point_term_to_add_eV": {"r²SCAN+rVV10": -0.04}}, {"quantity": "reaction energy", "definition": "The energy of the products apart less that of the surface before the step. It's negative where the step releases energy. The surface after was relaxed from this path's end, and may not be in its lowest form.", "eV": {"r²SCAN+rVV10": 1.5, "CCSD(T) on a cluster": 1.62, "HSE06-D3(BJ)": 1.51, "rev-vdW-DF2": 1.18, "RPBE": 0.85, "ωB97M-V": 1.63}, "agreement": "The slab's 4 methods with dispersion agree on the sign, and span 0.45 eV, or 30% of r²SCAN+rVV10's value. RPBE, without dispersion, has the same sign as r²SCAN+rVV10.", "zero_point_term_to_add_eV": {"r²SCAN+rVV10": -0.09}}, {"quantity": "reaction energy before anything leaves", "definition": "The energy of the path's end less that of the surface before the step.", "eV": {"r²SCAN+rVV10": 1.29, "CCSD(T) on a cluster": 1.48, "HSE06-D3(BJ)": 1.26, "rev-vdW-DF2": 1.0, "RPBE": 0.81, "ωB97M-V": 1.48}, "agreement": "The slab's 4 methods with dispersion agree on the sign, and span 0.48 eV, or 37% of r²SCAN+rVV10's value. RPBE, without dispersion, has the same sign as r²SCAN+rVV10.", "zero_point_term_to_add_eV": {"r²SCAN+rVV10": -0.07}}, {"quantity": "desorption energy of what leaves", "definition": "The energy of the products apart less that of the path's end. It includes the surface's relaxation afterwards, and no barrier to it was searched for.", "eV": {"r²SCAN+rVV10": 0.21, "CCSD(T) on a cluster": 0.14, "HSE06-D3(BJ)": 0.24, "rev-vdW-DF2": 0.18, "RPBE": 0.04, "ωB97M-V": 0.15}, "agreement": "The slab's 4 methods with dispersion agree on the sign, and span 0.09 eV, or 43% of r²SCAN+rVV10's value. RPBE, without dispersion, has the same sign as r²SCAN+rVV10.", "zero_point_term_to_add_eV": {"r²SCAN+rVV10": -0.03}}], "rate_constants": {"about": "log₁₀ of rates in s⁻¹ over one saddle at one site, by harmonic transition-state theory. Each takes its method's energies, and r²SCAN+rVV10's quantum vibrations of the atoms that the zero-point terms cover, with those under 50 cm⁻¹ raised to that. The spread is that of the methods with dispersion. It isn't the whole error, since tunnelling, other paths, anharmonic motion and the other atoms' entropy are left out. None is given where a barrier is too low for the theory, or from a molecule that the method binds by under 3kT. They haven't been checked against measurements, and aren't rates of growth or etching.", "tables": [{"of": "From the surface before the step over the saddle.", "rates": [{"celsius": 300, "log10_per_second": {"r²SCAN+rVV10": -2.5, "CCSD(T) on a cluster": -4.8, "HSE06-D3(BJ)": -3.2, "rev-vdW-DF2": -0.2, "RPBE": 0.1, "ωB97M-V": -5.1}, "spread_in_decades": 4.9}, {"celsius": 400, "log10_per_second": {"r²SCAN+rVV10": -0.1, "CCSD(T) on a cluster": -2.0, "HSE06-D3(BJ)": -0.7, "rev-vdW-DF2": 1.9, "RPBE": 2.2, "ωB97M-V": -2.3}, "spread_in_decades": 4.2}, {"celsius": 500, "log10_per_second": {"r²SCAN+rVV10": 1.8, "CCSD(T) on a cluster": 0.0, "HSE06-D3(BJ)": 1.2, "rev-vdW-DF2": 3.4, "RPBE": 3.7, "ωB97M-V": -0.2}, "spread_in_decades": 3.6}]}, {"of": "Backwards from the path's end over the saddle. The molecule can desorb instead, so this doesn't rank gases by how readily they react.", "rates": [{"celsius": 300, "log10_per_second": {"r²SCAN+rVV10": 7.4, "CCSD(T) on a cluster": null, "HSE06-D3(BJ)": 6.4, "rev-vdW-DF2": 7.1, "RPBE": null, "ωB97M-V": null}}, {"celsius": 400, "log10_per_second": {"r²SCAN+rVV10": 8.1, "CCSD(T) on a cluster": null, "HSE06-D3(BJ)": 7.3, "rev-vdW-DF2": null, "RPBE": null, "ωB97M-V": null}}, {"celsius": 500, "log10_per_second": {"r²SCAN+rVV10": null, "CCSD(T) on a cluster": null, "HSE06-D3(BJ)": 8.0, "rev-vdW-DF2": null, "RPBE": null, "ωB97M-V": null}}]}]}, "states": {"about": "All of these are r²SCAN+rVV10's, unless a key names another method. An atom's number is its place in the cell, and a bonded neighbour is any atom within about 1.3 times the sum of the covalent radii, which at a saddle can be a mere contact. Energies count from the surface before the step, with any arriving gas far away. An imaginary wavenumber is from DFT's curvature along a direction that the optimiser's model gave, so its size is a lower limit. Stiff vibrations are the harmonic ones above 1300 cm⁻¹, of the atoms around the reacting bonds alone. Bader's charges are left out where their basins were doubtful, and on a slab with covalent bonds between like atoms, where their signs can mislead. Löwdin's are on another scale, and are too positive by the electrons that their orbitals miss, as their mean shows. A slab's gap and edges are those of the whole thin slab at its k-points, surface states and underside included, so they aren't the material's own. Those points omit Γ, so they can overstate even the slab's gap, and serve only to compare states. Where a molecule has no bound empty level, its LUMO is a state of its box. The dipole is the whole cell's, and is positive where its positive end is on top.", "in_order": [{"state": "the surface before the step", "is": "a minimum", "energy_eV": 0.0, "lengths_Å": {"H145–Cl162": 2.92, "Ge11–H145": 1.54, "Ge11–Cl162": 2.19}, "stiff_vibrations_per_cm": [2037, 2122], "bonded_neighbours_Å": {"Ge11": "H145 1.54, Cl162 2.19, Ge23 2.44, Ge27 2.44", "H145": "Ge11 1.54", "Cl162": "Ge11 2.19"}, "loewdin_charges_e": {"Ge11": 0.38, "H145": -0.05, "Cl162": -0.27, "mean of all atoms": 0.03}, "gap_eV": {"r²SCAN+rVV10": 1.82, "HSE06-D3(BJ)": 2.22}, "band_edges_from_the_vacuum_eV": {"r²SCAN+rVV10": {"highest_filled": -5.26, "lowest_empty": -3.44}, "HSE06-D3(BJ)": {"highest_filled": -5.44, "lowest_empty": -3.22}}, "dipole_e_Å": -0.01}, {"state": "the path's start", "is": "a minimum", "energy_eV": 0.0, "lengths_Å": {"H145–Cl162": 2.92, "Ge11–H145": 1.54, "Ge11–Cl162": 2.19}}, {"state": "the saddle", "is": "a saddle", "energy_eV": 1.91, "lengths_Å": {"H145–Cl162": 1.57, "Ge11–H145": 1.71, "Ge11–Cl162": 2.68}, "angles_deg": {"Ge11–H145–Cl162": 109, "Ge11–Cl162–H145": 37}, "imaginary_wavenumber_per_cm": 673, "stiff_vibrations_per_cm": [1370, 2108], "bonded_neighbours_Å": {"Ge11": "H145 1.71, Ge23 2.45, Ge27 2.45, Cl162 2.68", "H145": "Cl162 1.57, Ge11 1.71", "Cl162": "H145 1.57, Ge11 2.68"}, "loewdin_charges_e": {"Ge11": 0.16, "H145": 0.16, "Cl162": -0.25, "mean of all atoms": 0.03}, "gap_eV": {"r²SCAN+rVV10": 1.54, "HSE06-D3(BJ)": 1.94}, "dipole_e_Å": -0.02}, {"state": "the path's end", "is": "a minimum", "energy_eV": 1.29, "lengths_Å": {"H145–Cl162": 1.31, "Ge11–H145": 2.37, "Ge11–Cl162": 3.66}, "stiff_vibrations_per_cm": [1585, 2442], "bonded_neighbours_Å": {"Ge11": "H161 1.81, Ge23 2.49, Ge27 2.50", "H145": "Cl162 1.31", "Cl162": "H145 1.31"}, "loewdin_charges_e": {"Ge11": 0.04, "H145": 0.22, "Cl162": -0.24, "mean of all atoms": 0.03}, "gap_eV": {"r²SCAN+rVV10": 1.47, "HSE06-D3(BJ)": 1.92}, "dipole_e_Å": -0.19, "other_bonds_since_the_reactants": "Ge11–H161 formed"}, {"state": "the surface after the step", "is": "a minimum", "stiff_vibrations_per_cm": [1563], "bonded_neighbours_Å": {"Ge11": "H161 1.82, Ge23 2.51, Ge27 2.51"}, "loewdin_charges_e": {"Ge11": 0.05, "mean of all atoms": 0.03}, "gap_eV": {"r²SCAN+rVV10": 1.47, "HSE06-D3(BJ)": 1.92}, "band_edges_from_the_vacuum_eV": {"r²SCAN+rVV10": {"highest_filled": -5.08, "lowest_empty": -3.61}, "HSE06-D3(BJ)": {"highest_filled": -5.25, "lowest_empty": -3.34}}, "dipole_e_Å": 0.17, "other_bonds_since_the_reactants": "Ge11–H161 formed"}, {"state": "the leaving gas", "is": "a molecule of HCl", "lengths_Å": {"H145–Cl162": 1.28}, "stiff_vibrations_per_cm": [2973], "bonded_neighbours_Å": {"H145": "Cl162 1.28", "Cl162": "H145 1.28"}, "loewdin_charges_e": {"H145": 0.28, "Cl162": -0.19, "mean of all atoms": 0.05}, "homo_lumo_gap_eV": {"r²SCAN+rVV10": 7.78, "HSE06-D3(BJ)": 8.29}}]}, "structures": {"about": "Positions in Å of the reacting groups and the atoms that hold them, with the vacuum along +z. The slab is periodic in its plane, so two bonded atoms may be printed a cell apart. The minima and saddles are r²SCAN+rVV10's.", "the path's start": "Ge11 7.69 8.00 15.36; Ge23 8.07 5.96 14.07; Ge27 8.07 10.04 14.07; H145 6.20 8.00 15.75; H161 11.34 8.00 16.69; Cl162 8.66 8.00 17.32", "the saddle": "Ge11 7.41 8.00 15.35; Ge23 8.08 6.01 14.09; Ge27 8.08 10.00 14.09; H145 7.27 8.00 17.06; H161 11.12 8.00 16.61; Cl162 8.70 7.99 17.70", "the path's end": "Ge11 8.23 8.00 15.69; Ge23 8.10 6.08 14.11; Ge27 8.10 9.92 14.11; H145 8.85 7.97 17.99; H161 10.04 8.00 15.71; Cl162 9.51 7.95 19.12"}, "run_times": ["relaxations with the learned potential PET-MAD and D3(BJ) (162 atoms): 30 s on 8 vCPUs (Intel Xeon).", "search for the step's paths with the learned potential PET-MAD and D3(BJ) (162 atoms): 1,537 s on 16 vCPUs (AMD EPYC).", "r²SCAN+rVV10 relaxation in our DFT code, with the learned potential PET-MAD choosing the steps, 2 runs (160 to 162 atoms): 108 to 156 s each on 16 vCPUs (AMD EPYC).", "r²SCAN+rVV10 single point in our DFT code, with a search for lower electronic states, 6 runs (160 to 162 atoms): 232 to 1,366 s each on 16 vCPUs (AMD EPYC, Intel Xeon).", "r²SCAN+rVV10 search for saddles and their ends in our DFT code, with the learned potential PET-MAD choosing the steps (162 atoms): 1,231 s on 16 vCPUs (AMD EPYC).", "r²SCAN+rVV10 relaxation of a molecule in our DFT code, with the learned potential PET-MAD choosing the steps (2 atoms): 17 s on 8 vCPUs (AMD EPYC).", "r²SCAN+rVV10 single point of a molecule in our DFT code, with a search for lower electronic states (2 atoms): 22 s on 8 vCPUs (AMD EPYC).", "rev-vdW-DF2 single point of a molecule in our DFT code, with a search for lower electronic states (2 atoms): 15 s on 8 vCPUs (AMD EPYC).", "RPBE single point of a molecule in our DFT code, with a search for lower electronic states (2 atoms): 8 s on 8 vCPUs (AMD EPYC).", "HSE06-D3(BJ) single point of a molecule in our DFT code, with a search for lower electronic states (2 atoms): 14 s on 8 vCPUs (AMD EPYC).", "ωB97M-V single point of a molecule in our DFT code, with a search for lower electronic states (2 atoms): 29 s on 8 vCPUs (AMD EPYC).", "rev-vdW-DF2 single point in our DFT code, with a search for lower electronic states (162 atoms): 184 s on 16 vCPUs (AMD EPYC).", "RPBE single point in our DFT code, with a search for lower electronic states (162 atoms): 183 s on 16 vCPUs (AMD EPYC).", "HSE06-D3(BJ) single point in our DFT code, with a search for lower electronic states (162 atoms): 39 s on one H200.", "ωB97M-V single point in our DFT code, with a search for lower electronic states (162 atoms): 104 s on one H200.", "rev-vdW-DF2 single points on 3 structures in our DFT code, with a search for lower electronic states (162 atoms): 546 s on 16 vCPUs (AMD EPYC).", "RPBE single points on 3 structures in our DFT code, with a search for lower electronic states (162 atoms): 479 s on 16 vCPUs (AMD EPYC).", "HSE06-D3(BJ) single points on 3 structures in our DFT code, with a search for lower electronic states (162 atoms): 104 s on one H200.", "ωB97M-V single points on 3 structures in our DFT code, with a search for lower electronic states (162 atoms): 358 s on one H200.", "r²SCAN+rVV10 force constants by finite differences in our DFT code, 4 runs (160 to 162 atoms): 765 to 1,317 s each on 16 vCPUs (AMD EPYC, Intel Xeon).", "r²SCAN+rVV10 force constants by finite differences in our DFT code (2 atoms): 26 s on 8 vCPUs (AMD EPYC).", "single points of a molecule or a capped cluster in HSE06-D3(BJ), ωB97M-V, r²SCAN+rVV10, in a triple-zeta basis, in our DFT code, 5 runs (2 to 16 atoms): 5 to 17 s each on 8 vCPUs (AMD EPYC, Intel Xeon).", "CCSD(T) of a molecule or a capped cluster in a triple-zeta basis, with MP2 in a quadruple-zeta one, in our DFT code, 4 runs (14 to 16 atoms): 54 to 87 s each on 16 vCPUs (AMD EPYC).", "CCSD(T) of a molecule or a capped cluster in a triple-zeta basis, with MP2 in a quadruple-zeta one, in our DFT code (2 atoms): 7 s on 8 vCPUs (AMD EPYC)."]}